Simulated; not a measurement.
{"formula": "LiAg5Br6", "space_group": "P3m1", "property": "Bader charges", "method": {"name": "r²SCAN+rVV10, with Bader's analysis of the density", "program": "our DFT code", "known_error": "In our tests on over 100 crystals, our DFT code's and VASP's mean charges of an element differed by 0.01 e in the median, and by about 0.3 e at most, in perchlorates, where our DFT code's match a calculation with all the electrons."}, "notes": ["Sites are numbered by element in the order of the structure's list, and are given only where an element's atoms differ by 0.05 e or more.", "A Bader charge is not an oxidation state: in a salt it's usually smaller, and in an alloy it also counts how the atoms share the space.", "Our own script averages the atoms' charges, and gives any maximum of the density on a bond between two like atoms of a non-metal or metalloid to those atoms.", "The remaining notes are on the crystal's structure and ground state.", "r²SCAN+rVV10 puts Cu's and Ag's filled d levels too high, so such a compound's gap is typically 1 to 2 eV too narrow, and can close."], "values": {"mean_charges_e": {"Li": 0.91, "Ag": 0.44, "Br": -0.52}, "charges_of_unlike_sites_e": {"Br1": -0.54, "Br2": -0.45, "Br3": -0.45, "Br4": -0.45, "Br5": -0.79, "Br6": -0.46}, "mean_basin_volumes_Å3": {"Li": 4.2, "Ag": 21.9, "Br": 34.9}}, "structure": {"cell": {"a": 4.354, "c": 19.787}, "sites": [["Li", "1a", 0, 0, 0], ["Ag", "1a", 0, 0, 0.3428], ["Ag", "1b", "1/3", "2/3", 0.1064], ["Ag", "1b", "1/3", "2/3", 0.4291], ["Ag", "1b", "1/3", "2/3", 0.765], ["Ag", "1c", "2/3", "1/3", 0.6787], ["Br", "1a", 0, 0, 0.1422], ["Br", "1a", 0, 0, 0.4827], ["Br", "1b", "1/3", "2/3", 0.2892], ["Br", "1b", "1/3", "2/3", 0.6253], ["Br", "1b", "1/3", "2/3", 0.9684], ["Br", "1c", "2/3", "1/3", 0.8187]], "relaxed_in": "r²SCAN+rVV10", "starting_structure": "a calculated one, made by putting other elements into a structure from the Materials Project or the Crystallography Open Database and relaxing it with the learned potential PET-OMat"}, "ground_state": {"method": "r²SCAN+rVV10", "program": "our DFT code", "energy_above_hull_meV_per_atom": 79, "magnetic_order": "none"}, "notes_on_the_results": {"notes": ["The remaining notes are on the crystal's structure and ground state.", "Started from a learned potential's guess instead, DFT relaxes the crystal into another form, with space group P3m1 and 28.81 Å³ per atom, which is 11 meV per atom lower, and which the energy above the hull doesn't count."]}, "run_times": {"this_property": ["Our DFT code, r²SCAN+rVV10 single point with Bader charges (12 atoms, 144 k-points): 34 s on 4 vCPUs (Intel Xeon)."]}}